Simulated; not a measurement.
{"material": "amorphous Sn₃₈Zn₃₄Ga₂₈ oxide", "nominal_atomic_percent": {"Ga": 11.11, "O": 60.32, "Sn": 15.08, "Zn": 13.49}, "how_its_cells_were_made": "The learned potential PET-MAD-S 1.6 cooled 6 melts of about 100 atoms (starting temperature 3300 to 3800 K) at 72 to 83 K/ps, with its pressure corrected to DFT's, to 45% of their starting temperature, and then to 300 K in a few ps. VASP, in r²SCAN+rVV10 without spin, then relaxed each glass's atoms and volume at 0 K. Springs kept the hot anions from pairing. So fast a quench leaves more disorder than a real glass has, and the composition may really crystallise or unmix.", "cell": "Number 2 of 6. One cell's values scatter about the glass's.", "atoms_in_the_cell": {"Ga": 10, "O": 58, "Sn": 15, "Zn": 13}, "structure": {"method": "A learned potential's quench, last relaxed in r²SCAN+rVV10 by our DFT code.", "cubic_cell_side_angstrom": 10.501, "positions_angstrom": {"Ga": [[1.17, 0.86, 0.43], [7.69, 4.68, 2.03], [5.02, 7.97, 0.3], [2.04, 3.53, 9.22], [2.46, 3.5, 5.71], [6.94, 1.07, 8.31], [1.94, 6.12, 0.69], [10.11, 5.63, 8.65], [7.33, 7.58, 2.21], [0.34, 3.81, 2.36]], "O": [[1.47, 0.32, 5.62], [2.15, 1.72, 9.35], [7.66, 6.2, 5.25], [3.35, 10.32, 7.41], [4.8, 9.17, 1.8], [6.61, 3.99, 0.61], [4.46, 9.12, 9.53], [0.07, 3.81, 8.95], [4.25, 0.81, 3.66], [8.71, 6.26, 2.42], [9.73, 8.53, 4.34], [5.01, 6.73, 4.76], [8.29, 6.01, 8.86], [10.22, 0.9, 8.17], [8.89, 8.85, 1.98], [3.07, 3.99, 7.68], [8.34, 3.84, 6.41], [0.88, 5.56, 2.1], [6.91, 8.72, 3.65], [1.67, 9.91, 9.79], [10.21, 6.0, 6.85], [5.14, 6.27, 9.97], [9.98, 0.85, 3.14], [10.01, 3.68, 4.0], [5.21, 9.37, 5.93], [9.81, 0.87, 0.4], [4.25, 3.9, 2.5], [6.94, 8.09, 0.4], [7.3, 9.98, 9.02], [0.85, 6.44, 9.71], [3.23, 4.94, 4.89], [5.3, 1.74, 8.98], [1.41, 2.69, 1.31], [3.62, 2.05, 6.04], [6.38, 1.54, 6.64], [4.29, 1.53, 0.9], [1.98, 2.67, 3.95], [2.96, 8.74, 4.28], [8.09, 2.45, 8.8], [2.88, 4.73, 10.32], [9.14, 3.53, 1.46], [1.12, 8.19, 1.6], [7.17, 0.78, 1.11], [9.06, 1.47, 5.73], [9.33, 8.52, 9.64], [3.41, 7.08, 1.31], [5.71, 4.53, 8.07], [0.85, 8.69, 7.49], [0.78, 2.99, 6.31], [7.09, 3.78, 3.52], [8.38, 8.51, 6.67], [1.01, 6.83, 4.69], [7.25, 1.0, 3.74], [6.16, 5.98, 2.32], [2.14, 0.27, 1.95], [5.71, 3.78, 5.57], [6.16, 7.35, 7.49], [3.28, 7.06, 7.19]], "Sn": [[10.39, 7.32, 2.85], [2.89, 8.92, 2.25], [7.74, 8.01, 8.55], [6.58, 7.94, 5.48], [5.28, 4.89, 3.94], [3.59, 0.05, 5.39], [8.41, 9.86, 0.32], [3.0, 6.9, 5.25], [10.26, 7.87, 6.11], [4.88, 2.88, 7.31], [1.45, 0.12, 7.81], [0.31, 1.73, 4.67], [9.61, 2.59, 7.4], [3.17, 2.09, 2.42], [7.34, 2.47, 5.1]], "Zn": [[0.74, 8.32, 9.55], [4.43, 8.62, 7.69], [6.75, 5.13, 9.6], [5.84, 0.01, 2.74], [8.51, 1.75, 2.26], [4.04, 5.74, 8.39], [8.63, 9.98, 3.71], [4.66, 5.04, 0.95], [9.37, 5.06, 5.21], [9.3, 2.65, 10.26], [5.97, 2.21, 0.4], [6.93, 5.25, 6.76], [3.89, 0.42, 9.79]]}}, "density": {"method": "The volume that VASP's r²SCAN+rVV10 gave after the learned potential's quench.", "known_error": "It was 4% from the measured density (root mean square) in 45 oxide glasses and dense films.", "g_per_cm3": 6.1}, "thermal_conductivity": {"method": "Calculated by the harmonic theory of Allen and Feldman, in r²SCAN+rVV10 without spin, by our plane-wave PAW DFT code. That relaxed the cell's atoms again at its volume, to 0.003 eV/Å, and found its force constants by perturbation theory, at 500 eV and Γ. They were interpolated to 4×4×4 wavevectors, with the long-ranged forces of the Born charges. A mode's diffusivity sums its couplings to the others by the heat flux, and we gave that sum's delta function a Gaussian's standard deviation of 1.1 meV, which is four spacings of the lower half of the modes. The modes have Bose–Einstein statistics, and the structure is frozen at every temperature. Anharmonicity, the long free paths of sound waves, any electrons' heat and a film's interfaces are left out.", "known_error": "It usually reads low, and it failed its check on films. For about 55 bulk oxide glasses at room temperature, it gave a median 0.8 of the measured value, and 0.65 to 1.1 for eight in ten. About a quarter of those were measured as diffusivities, which we multiplied by our own heat capacities. For 19 oxide and nitride films the median was 0.8 too, but that range was 0.5 to 1.6, and it predicted the changes between one laboratory's films no better than assuming none. In–Zn and In–Ga–Zn oxides read 0.45 to 0.75, and no oxide of Hf or Zr could be checked. Other temperatures are nearly unchecked, and the cold values can be much lower still, as Si₃N₄'s was at 100 K.", "at_300_k_w_per_m_k": 0.852, "along_x_y_and_z_at_300_k_w_per_m_k": [0.832, 0.877, 0.847], "by_temperature_w_per_m_k": {"100 K": 0.469, "150 K": 0.626, "200 K": 0.731, "250 K": 0.802, "300 K": 0.852, "400 K": 0.912, "500 K": 0.945, "600 K": 0.964}}, "dielectric_response": {"method": "Perturbation theory in r²SCAN+rVV10 by our DFT code, on a shifted 2×2×2 mesh, with the ions' part from the harmonic modes at Γ. One soft mode can dominate that part in a cell.", "known_error": "These weren't themselves checked against measurements. In 356 oxide cells both constants were a median 2% above those of a method in VASP, whose static constant erred by about 25% against measured oxides. That one was 1.6 to 1.8 times too high for five of nine films with much La or Zr, and only 0.4 to 0.6 of the four highest measured constants, those of Nb₂O₅, SrTa₂O₆, LaLuO₃ and a bismuth borate.", "electronic_dielectric_constant": 4.16, "static_dielectric_constant": 14.9, "mean_born_charges_e": {"Ga": 3.04, "O": -2.06, "Sn": 4.01, "Zn": 2.21}}, "run_times": ["r²SCAN+rVV10 relaxation, perturbation theory with a field and Allen–Feldman sums in our DFT code (96 atoms): 639 s on 16 vCPUs (AMD EPYC)."]}